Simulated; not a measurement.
{"material": "amorphous Zn₀.₆Al₀.₄O₀.₇₃N₀.₃₁ on 4H-SiC", "family": "amorphous insulators on GaN and silicon carbide", "design": {"channel": "4H-SiC", "host": "Zn", "guest": "Al", "share": 0.4, "nitrogen": 0.3}, "what": "band alignment of amorphous Zn₀.₆Al₀.₄O₀.₇₃N₀.₃₁ on 4H-SiC(0001)", "method": "The line-up is the mean of 10 stacks in r²SCAN, and the insulator's edges are the median of 6 vibrating cells in dielectric-dependent PBE0. All were quenched with the learned potential PET-MAD. The channel's edges are HSE06's, with spin–orbit coupling. The code is our DFT code, but for the channel's lattice and spin–orbit shift and the permittivity, which are VASP's. The interfaces are abrupt, with no interlayer. A stack has a gap if r²SCAN gives it over 0.3 eV at its one k-point. The others are averaged in, and the barriers are unsound if they are the majority. The optical permittivity is from r²SCAN in VASP.", "check_against_measurements": {"summary": "Barriers for holes were compared with 18 photoemission values from three groups, mostly of simple oxides on GaN. A change of insulator within one group's values was 0.63 eV off, against 1.03 eV for predicting no change, but among the metal oxides alone it was hardly better than predicting no change. Barriers for electrons failed the same check (1.6 eV off, no better than no change), and oxynitrides, the interface's own dipole and the other properties are unchecked.", "properties": {"barrier for holes": {"bar": "missed, with an error in a change of 0.63 eV, where 0.5 was allowed and predicting no change gives 1.03", "least_change_taken_as_resolved": "0.65 eV"}}, "failed": {"barrier for electrons": "an error in a change of 1.63 eV, against a bar of 0.50 and 1.60 for predicting no change"}}, "known_limit": "Against 12 measured cases on GaN and SiC, ten of this method's conduction edges were within about 0.8 eV, as often high as low. MgO's was about 3 eV too low, and that of an oxide of Al and Ti 1.5 eV too high. So a change in the barrier for electrons between insulators was no better than predicting none.", "caveats": ["By our own rule, a cell is partly crystallised if its cations' strongest Bragg peak is over half a perfect crystal's. Glassy ones have 0.15 to 0.4 of it, and some lie between.", "The hybrid's gaps of these glasses can miss those of real films by about 2 eV either way. Silica's is 9.9 eV against a measured 8.9 (Afanas'ev and Stesmans, 2000), and MgO's barriers on GaN are 2.3 eV for holes and 0.1 for electrons, against a measured 1.2 and 2.8 (Supardan and colleagues, 2019)."], "percent_of_stacks_with_a_gap": 80.0, "channel_gap_ev": 3.137, "values": {"electron_barrier_ev": -0.806, "hole_barrier_ev": 1.279, "insulator_gap_ev": 3.61, "density_g_cm3": 3.961, "optical_permittivity": 3.604}, "standard_errors_of_sampling": {"electron_barrier_ev": 0.111, "hole_barrier_ev": 0.107, "insulator_gap_ev": 0.052, "density_g_cm3": 0.036, "optical_permittivity": 0.027}, "partly_crystallised_but_counted_with_the_rest": {"stacks": "0 of 10", "cells_of_the_glass": "0 of 6"}, "definitions": "The barrier for holes is the channel's valence edge less the insulator's, and that for electrons is the insulator's conduction edge less the channel's. By our own rule, the glass's valence edge passes over one filled level for every 20 anions, which in oxides usually puts it 0.2 to 0.7 eV under the highest, and with nitrogen can put it further. Its conduction edge passes over up to as many empty levels that are spread over fewer than ten atoms.", "run_times": ["r²SCAN and HSE06 on the channel's crystal in our DFT code (8 atoms): 8 s on 16 vCPUs (Intel Xeon).", "melt, quench and vibrations of the glass with PET-MAD, 6 runs (143 atoms): 1,953 to 4,898 s each on 4 vCPUs (AMD EPYC, Intel Xeon).", "r²SCAN relaxation of the glass in our DFT code, 6 runs (143 atoms): 219 to 388 s each on 16 vCPUs (AMD EPYC, Intel Xeon).", "levels of the glass in our DFT code, once with HSE06 and twice with dielectric-dependent PBE0, 6 runs (143 atoms): 472 to 660 s each on 16 vCPUs (AMD EPYC).", "melt and quench of the insulator on the channel with PET-MAD, 10 runs (311 atoms): 677 to 2,107 s each on 16 vCPUs (AMD EPYC, Intel Xeon).", "r²SCAN relaxation of the stack in our DFT code, 10 runs (407 atoms): 187 to 512 s each on 16 vCPUs (AMD EPYC)."]}